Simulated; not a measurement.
{"material": "amorphous Si₅₇H₄₃ at 2.143 g/cm³", "family": "covalent amorphous films", "design": {"base": "Si", "second": "H", "second_percent": 43, "third": null, "third_percent": 0, "fourth": null, "fourth_percent": 0, "packing": 103}, "nominal_atomic_percent": {"H": 43.0, "Si": 57.0}, "method": "One cell of this glass, which learned potentials quenched from the melt and DFT then relaxed. One cell's values scatter about the glass's. Springs hindered gas molecules from forming while it was hot, and where there is Si they also hinder any O from bonding to C or H. The density is an input. So fast a quench leaves far more dangling bonds than a real film has, and the composition may really crystallise or unmix. VASP then calculated the cells in r²SCAN+rVV10 at one k-point, without spin. A cell counts as relaxed if no force is over 0.15 eV/Å. A learned potential proposes how the ions follow a strain or a field, and directions in which it slides are pinned. That can leave one cell's modulus a fifth too high. The moduli are Voigt's averages, an upper bound. Neighbours are counted within 0.4 Å of the sum of their covalent radii but not across four-membered rings, and their means are over the atoms other than hydrogen. The mean bond length averages each kind of bond's median, and leaves out bonds to hydrogen. The formation energy is from the elements' crystals and molecules, whose runs had their own cutoff and k-meshes, with no correction. The electrons' responses are plain r²SCAN's. The spectrum is of independent electrons on a finer mesh, with the empty bands raised by HSE06's shift. The index is at 633 nm, from ε∞ in a finite field, with that spectrum's dispersion. A defect's absorption can pull a cell's index below √ε∞.", "check_against_measurements": {"summary": "Against measurements on deposited films, at their measured densities, this method's mean error, and its root-mean-square error in a change, were: Young's modulus 15% high and 31% (9 cases, and 4 with no value); index 31% high and 76% (10 cases, and 7 with no value); dielectric constant κ 4% low and 23% (13 cases, and 1 with no value). Over amorphous materials of all sorts, they were 1% high and 2% for 50 bond lengths, and 1% high and 13% for 53 coordination numbers. The index did no better than predicting no change. No formation energy or thermal conductivity was compared.", "properties": {"Young's modulus": {"bar": "missed, with an error in a change of 31%, against a bar of 22% and 143% for predicting no change", "least_change_taken_as_resolved": "37%"}, "dielectric constant κ": {"bar": "missed, with an error in a change of 23%, against a bar of 15% and 40% for predicting no change", "least_change_taken_as_resolved": "27%"}, "mean bond length": {"bar": "missed, with an error in a change of 2.7% among films, against a bar of 2% and 22% for predicting no change", "least_change_taken_as_resolved": "4%"}, "mean coordination number": {"bar": "missed, with an error in a change of 13% (15% among films), against a bar of 10% and 69% for predicting no change", "least_change_taken_as_resolved": "17%"}}, "failed": {"refractive index": "an error in a change of 76%, against a bar of 3.5% and 18% for predicting no change"}}, "atoms_in_the_cell": {"H": 62, "Si": 82}, "density_g_per_cm3": 2.143, "youngs_modulus_gpa": 83.502, "mean_coordination": 4.012, "mean_bond_length_angstrom": 2.313, "formation_energy_ev_per_atom": 0.218, "pressure_gpa": 6.685, "bulk_modulus_gpa": 62.065, "shear_modulus_gpa": 32.726, "hse06_gap_between_levels_at_gamma_ev": 0.339, "failures": ["It gave no response to a field. Its gap in r²SCAN is under 0.25 eV, which is too narrow for a finite field."], "structure_from_the_learned_potential": {"cubic_cell_side_angstrom": 12.238, "positions_angstrom": {"H": [[6.924, 2.503, 1.283], [2.188, 3.216, 2.72], [8.522, 2.418, 11.769], [3.915, 1.837, 9.547], [7.063, 4.922, 2.454], [10.843, 10.06, 7.722], [10.917, 11.723, 4.57], [2.837, 8.878, 1.609], [5.663, 3.839, 9.27], [7.301, 0.985, 11.829], [0.014, 10.882, 9.936], [10.11, 7.828, 6.834], [0.825, 0.927, 8.386], [0.547, 2.656, 1.592], [4.527, 5.414, 3.13], [5.089, 3.572, 2.13], [5.617, 7.666, 6.959], [2.341, 1.689, 4.556], [8.067, 2.888, 9.504], [3.878, 0.395, 0.656], [8.034, 4.424, 4.664], [11.199, 1.127, 9.265], [2.326, 12.156, 4.531], [6.404, 6.832, 9.159], [2.804, 10.961, 0.79], [4.466, 10.482, 0.704], [8.531, 3.191, 6.648], [2.145, 0.877, 10.194], [8.344, 3.338, 1.457], [5.596, 4.253, 6.921], [5.49, 8.83, 8.317], [10.598, 3.198, 0.876], [6.976, 8.989, 9.215], [8.537, 5.067, 7.921], [3.669, 3.589, 10.379], [4.31, 2.248, 0.001], [8.085, 0.271, 1.682], [11.358, 4.769, 4.508], [4.275, 2.76, 3.755], [5.862, 6.689, 1.428], [5.913, 1.699, 10.805], [8.545, 0.418, 10.441], [6.839, 2.85, 7.798], [9.043, 9.381, 7.953], [10.249, 1.121, 11.475], [9.214, 6.087, 5.664], [1.989, 0.885, 2.166], [1.787, 0.5, 6.302], [10.85, 2.258, 7.606], [7.075, 7.523, 11.29], [12.062, 1.008, 5.655], [3.062, 0.015, 8.233], [1.836, 1.592, 0.119], [5.787, 4.132, 4.568], [4.178, 2.563, 6.015], [11.743, 12.07, 6.984], [9.294, 0.792, 6.464], [2.334, 10.196, 3.242], [11.386, 6.608, 5.417], [4.384, 7.579, 8.602], [2.337, 8.472, 4.16], [7.212, 5.932, 6.911]], "Si": [[5.378, 5.552, 4.546], [5.856, 2.317, 2.289], [3.583, 8.348, 4.941], [5.262, 10.213, 7.874], [2.74, 4.833, 0.523], [10.057, 8.44, 9.952], [12.231, 3.905, 5.339], [1.754, 10.705, 12.024], [8.068, 9.615, 9.974], [1.283, 0.629, 11.377], [3.252, 6.078, 2.37], [12.051, 3.603, 10.926], [10.081, 5.67, 2.61], [12.117, 1.802, 4.414], [8.27, 3.518, 10.829], [3.402, 9.995, 6.552], [9.162, 6.786, 4.351], [8.969, 6.993, 1.112], [0.872, 10.402, 3.114], [10.96, 0.397, 1.389], [6.026, 6.735, 10.587], [6.424, 1.438, 7.772], [4.05, 7.898, 11.266], [6.945, 7.308, 6.445], [9.73, 8.999, 4.734], [2.096, 6.602, 11.375], [4.917, 11.057, 3.366], [11.464, 1.416, 10.695], [3.793, 6.297, 8.181], [5.015, 0.285, 1.585], [10.407, 6.892, 11.58], [8.324, 0.183, 7.417], [0.669, 3.911, 0.816], [4.785, 4.248, 8.158], [4.69, 11.115, 9.915], [10.143, 4.838, 10.584], [0.055, 5.761, 2.083], [9.907, 2.12, 3.858], [5.184, 9.872, 11.801], [6.381, 4.656, 11.543], [4.056, 8.025, 1.478], [0.442, 7.355, 5.4], [7.382, 10.026, 12.111], [7.1, 12.189, 0.604], [9.692, 3.465, 2.021], [6.893, 11.603, 4.321], [5.247, 8.77, 3.322], [7.005, 5.753, 1.227], [3.628, 11.785, 5.129], [2.771, 9.809, 10.13], [0.284, 9.486, 1.058], [7.018, 10.8, 6.476], [1.729, 6.117, 9.135], [0.658, 0.43, 2.662], [11.408, 3.63, 7.472], [12.02, 10.622, 7.018], [8.438, 9.043, 6.644], [10.023, 12.121, 3.428], [9.023, 11.662, 9.459], [2.737, 3.193, 7.705], [0.959, 3.98, 8.946], [8.859, 9.288, 1.377], [1.515, 6.032, 3.835], [0.238, 7.293, 0.361], [10.748, 7.327, 8.077], [10.864, 10.548, 10.363], [6.86, 7.248, 4.122], [3.639, 6.25, 5.883], [5.18, 1.094, 9.686], [2.099, 0.982, 7.655], [11.985, 9.525, 4.949], [6.684, 1.684, 4.376], [4.321, 3.62, 11.71], [4.996, 1.321, 5.912], [0.76, 7.592, 7.711], [8.334, 3.074, 5.196], [10.612, 10.548, 0.441], [8.565, 10.381, 3.354], [2.223, 4.427, 5.63], [1.642, 9.71, 8.051], [9.962, 5.185, 8.317], [2.847, 2.955, 4.013]]}}, "structure_relaxed_by_dft": {"cubic_cell_side_angstrom": 12.238, "positions_angstrom": {"H": [[6.881, 2.59, 1.244], [2.253, 3.23, 2.647], [8.449, 2.395, 11.535], [4.114, 1.88, 9.694], [7.073, 4.797, 2.377], [10.807, 10.082, 7.754], [10.982, 11.621, 4.687], [2.739, 8.867, 1.585], [5.689, 3.814, 9.265], [7.57, 0.984, 12.001], [12.228, 10.963, 10.03], [10.152, 7.935, 6.831], [0.881, 0.861, 8.45], [0.573, 2.646, 1.544], [4.494, 5.416, 3.065], [4.984, 3.584, 2.047], [5.561, 7.699, 6.826], [2.617, 1.591, 4.347], [8.057, 3.077, 9.291], [3.904, 0.399, 0.552], [8.04, 4.459, 4.497], [11.264, 1.108, 9.272], [2.24, 12.074, 4.627], [6.414, 6.91, 9.144], [2.822, 10.937, 0.815], [4.509, 10.475, 0.767], [8.452, 3.337, 6.602], [2.319, 0.908, 10.251], [8.516, 2.589, 1.315], [5.571, 4.221, 6.888], [5.557, 8.769, 8.312], [10.723, 3.412, 0.819], [6.973, 9.06, 9.261], [8.519, 5.239, 7.922], [3.616, 3.709, 10.312], [4.346, 2.274, 12.119], [7.992, 0.148, 1.895], [11.266, 4.727, 4.497], [4.319, 3.112, 3.813], [5.802, 6.627, 1.433], [6.195, 1.579, 10.825], [8.557, 0.574, 10.388], [6.791, 2.829, 7.715], [8.943, 9.375, 7.941], [10.416, 1.025, 11.514], [9.113, 6.139, 5.59], [1.947, 0.881, 2.147], [1.884, 0.521, 6.355], [10.767, 2.311, 7.667], [7.076, 7.572, 11.313], [12.223, 1.003, 5.773], [3.159, 0.032, 8.302], [1.925, 1.623, 0.175], [5.855, 4.23, 4.521], [4.149, 2.534, 6.033], [11.737, 12.098, 7.013], [9.308, 0.765, 6.401], [2.332, 10.211, 3.214], [11.343, 6.564, 5.531], [4.336, 7.607, 8.552], [2.281, 8.515, 4.257], [7.087, 5.885, 6.806]], "Si": [[5.361, 5.623, 4.473], [5.805, 2.366, 2.241], [3.546, 8.343, 4.996], [5.293, 10.165, 7.925], [2.709, 4.822, 0.514], [10.041, 8.492, 9.975], [12.195, 3.927, 5.346], [1.75, 10.731, 12.056], [8.065, 9.697, 10.002], [1.395, 0.682, 11.395], [3.161, 6.07, 2.378], [12.017, 3.647, 10.915], [9.933, 5.318, 2.597], [12.172, 1.785, 4.521], [8.221, 3.579, 10.683], [3.422, 9.992, 6.606], [9.206, 6.762, 4.218], [8.986, 6.922, 1.214], [0.861, 10.413, 3.148], [10.871, 0.393, 1.537], [6.021, 6.808, 10.573], [6.434, 1.398, 7.73], [4.004, 7.925, 11.253], [6.903, 7.293, 6.369], [9.731, 8.967, 4.725], [2.04, 6.61, 11.396], [4.854, 11.079, 3.329], [11.567, 1.436, 10.686], [3.799, 6.284, 8.179], [5.001, 0.316, 1.54], [10.342, 6.944, 11.608], [8.356, 0.172, 7.384], [0.624, 3.933, 0.812], [4.81, 4.247, 8.161], [4.726, 11.099, 9.96], [10.114, 4.9, 10.569], [12.133, 5.748, 2.082], [9.949, 2.115, 4.005], [5.208, 9.854, 11.858], [6.364, 4.704, 11.491], [3.957, 8.009, 1.487], [0.398, 7.318, 5.417], [7.407, 10.002, 12.167], [7.139, 12.164, 0.686], [9.915, 2.569, 1.75], [6.837, 11.62, 4.318], [5.162, 8.783, 3.322], [6.992, 5.735, 1.226], [3.6, 11.765, 5.142], [2.773, 9.83, 10.164], [0.238, 9.529, 1.079], [6.997, 10.8, 6.472], [1.724, 6.12, 9.144], [0.63, 0.446, 2.701], [11.348, 3.67, 7.473], [11.994, 10.643, 7.058], [8.402, 9.014, 6.612], [10.017, 12.096, 3.646], [9.019, 11.743, 9.475], [2.743, 3.203, 7.762], [0.922, 3.992, 8.937], [8.854, 9.24, 1.453], [1.394, 5.967, 3.81], [0.176, 7.315, 0.393], [10.765, 7.42, 8.085], [10.828, 10.603, 10.403], [6.869, 7.312, 4.033], [3.602, 6.211, 5.875], [5.336, 1.062, 9.736], [2.164, 0.972, 7.729], [11.982, 9.513, 4.992], [6.637, 1.723, 4.337], [4.304, 3.668, 11.639], [4.975, 1.304, 5.897], [0.786, 7.606, 7.717], [8.279, 3.153, 5.146], [10.534, 10.587, 0.484], [8.534, 10.381, 3.409], [2.203, 4.359, 5.666], [1.635, 9.739, 8.078], [9.956, 5.289, 8.299], [2.868, 2.989, 3.971]]}}, "run_times": ["melt and quenches on learned NEPs in LAMMPS, and an anneal on PET-MAD-S 1.6, 6 runs (144 to 145 atoms): 6,146 to 6,542 s each on 4 vCPUs (AMD EPYC).", "r²SCAN+rVV10 relaxation in VASP, 6 runs (144 to 145 atoms): 300 to 966 s each on 16 vCPUs (AMD EPYC, Intel Xeon).", "r²SCAN response to a field in VASP, with no result, 2 runs: 35 to 64 s each on 16 vCPUs (AMD EPYC, Intel Xeon).", "r²SCAN+rVV10 elastic constants in VASP, 6 runs (144 to 145 atoms): 503 to 1,052 s each on 16 vCPUs (AMD EPYC, Intel Xeon).", "HSE06 levels in VASP, 4 runs (144 atoms): 67 to 96 s each on 16 vCPUs (AMD EPYC).", "r²SCAN optical spectrum in VASP, 4 runs (144 atoms): 235 to 437 s each on 16 vCPUs (AMD EPYC, Intel Xeon).", "r²SCAN response to a field in VASP, 2 runs (144 atoms): 421 to 1,117 s each on 16 vCPUs (AMD EPYC, Intel Xeon).", "r²SCAN+rVV10 force constants in VASP, 2 runs (144 atoms): 391 to 628 s each on 16 vCPUs (AMD EPYC, Intel Xeon)."]}